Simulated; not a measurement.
{"property": "how strain changes a hop's barrier", "host": "hcp Ru", "formula": "Ru", "defect": "an interstitial O", "symbol": "O_i", "method": "Plane-wave PAW DFT, in a supercell of 96 sites with 4×4×4 k-points, Methfessel–Paxton smearing of 0.2 eV and the defect's own symmetry, at 0 K and without vibrations, dispersion or spin–orbit coupling. The starts are the lowest form and the highest saddle of the lowest path for long-range travel that a search with elastic bands had found in r²SCAN, without strain and with an older build. PBEsol relaxed the atoms to 0.005 eV/Å without strain, and to 0.01 at each strain of the series. The saddle, to twice those forces, came from a minimum-mode search on 2×2×2 k-points that tested its curvature and order once but not its ends, and was mostly followed by relaxations across that mode and our own Newton steps along it. r²SCAN and RPBE each moved the atoms again, without strain. Each method has its own lattice and elastic constants, and its cutoff's middle is 510 eV in PBEsol, 570 eV in r²SCAN and 510 eV in RPBE. Each relaxed cell was searched for lower electronic states of that symmetry. A strained one starts from the unstrained structure and magnetic order, so another form may come lower under strain. Dipoles come from the stress less the perfect supercell's, averaged over the defect's own symmetry.", "known_error": "This kind missed its check against measurements. The main methods missed five measured migration volumes, all small and four of them in metals, by 93% of their mean size on average, and one in its sign. PBEsol came within 15% on average of ten activation volumes of diffusion in Cu, Ag, Au and Al, but those are mostly the vacancy's formation. Five interstitials' anisotropies at rest in bcc metals came within 4% on average, though four were measured only as one range. No compound or saddle's anisotropy was checked. The k-mesh suits the barrier and the migration volume, in which its error mostly cancels, but is coarse for each state's own relaxation volume and dipole. ", "definitions": "Strain and stress are positive in tension. The conventional cell's a lies along x and its b in the plane of x and y, and tensors are listed as xx, yy, zz, yz, xz and xy. The elastic dipole is minus the formation energy's slope in the strain, with the atoms' chemical potentials fixed. The relaxation volume is that energy's slope in the pressure, where 1 Å³ is 6.24 meV/GPa. It's the crystal's change of volume at a fixed number of sites. An atom's listed neighbours are only its nearest, and may leave out bonds that are over about a tenth longer. The barrier is the saddle's energy over the lowest form's, which needn't lie beside it, and leaves out the defect's formation. The migration dipole is the saddle's less the mean over the lowest form's orientations, and a positive migration volume means that pressure raises the barrier. Under biaxial strain the crystal is a film on the named plane with a free face, and under uniaxial stress a bar along the named direction with free sides, both by linear elasticity.", "notes": ["In this host the slopes under biaxial strain or uniaxial stress may depend on the k-mesh. In three of eight repeats on a finer k-mesh in non-cubic metals, a single defect's slope under biaxial strain or uniaxial stress moved by 12 to 17%, while its volume held.", "The series changes the barrier by more than the margin at which the search met another form and another path's top. No such rival was strained, so at the larger strains this needn't be the barrier to travel.", "Without strain, one such path runs only along one line, or any equivalent one, and the search found none as low that spreads further."], "host_crystal": {"space_group": "P6_3/mmc", "a_b_c_Å": {"PBEsol": [2.691, 2.691, 4.247], "r²SCAN": [2.704, 2.704, 4.262], "RPBE": [2.734, 2.734, 4.312]}, "volume_per_atom_Å3": {"PBEsol": 13.32, "r²SCAN": 13.49, "RPBE": 13.96}, "bulk_modulus_GPa": {"PBEsol": 348, "r²SCAN": 338, "RPBE": 296}, "elastic_constants_in_PBEsol_GPa": {"C11": 630, "C12": 203, "C13": 189, "C33": 712, "C44": 209, "C66": 214}}, "lowest_form": {"structure_in_PBEsol": {"point_group_within_0.04_Å": "3m", "in_words": "One O lies between the sites, with 4 Ru at 1.86 to 1.89 Å. The host's other largest moves are Ru by 0.38 Å.", "nearest_atoms_Å": ["O 0.00 0.00 0.00", "Ru 0.00 0.00 1.86", "Ru -1.50 0.87 -0.77", "Ru 0.00 -1.73 -0.77", "Ru 1.50 0.87 -0.77"]}, "Bader_charges_and_volumes_in_PBEsol": "O -0.94 e and 6.8 Å³", "elastic_dipole_eV": {"PBEsol": [19.0, 19.0, 32.9, 0.0, 0.0, 0.0], "r²SCAN": [19.3, 19.3, 33.0, 0.0, 0.0, 0.0], "RPBE": [17.5, 17.5, 30.3, 0.0, 0.0, 0.0]}, "relaxation_volume_Å3": {"PBEsol": 10.7, "r²SCAN": 11.1, "RPBE": 11.6}}, "saddle": {"structure_in_PBEsol": {"point_group_within_0.04_Å": "-6m2", "in_words": "One O lies between the sites, with 3 Ru at 1.83 Å.", "nearest_atoms_Å": ["O 0.00 0.00 0.00", "Ru 0.00 1.83 0.00", "Ru -1.58 -0.91 0.00", "Ru 1.58 -0.91 0.00"]}, "Bader_charges_and_volumes_in_PBEsol": "O -0.90 e and 6.8 Å³", "elastic_dipole_eV": {"PBEsol": [28.7, 28.7, 11.7, 0.0, 0.0, 0.0], "r²SCAN": [28.8, 28.8, 12.0, 0.0, 0.0, 0.0], "RPBE": [26.3, 26.3, 11.7, 0.0, 0.0, 0.0]}, "relaxation_volume_Å3": {"PBEsol": 10.9, "r²SCAN": 11.3, "RPBE": 11.9}}, "hop": {"largest_moves_between_its_ends": "O by (0.0, 0.0, -2.1) Å", "barrier_eV": {"PBEsol": 1.06, "r²SCAN": 1.13, "RPBE": 0.99}, "migration_dipole_eV": {"PBEsol": [9.8, 9.8, -21.2, 0.0, 0.0, 0.0], "r²SCAN": [9.6, 9.6, -20.9, 0.0, 0.0, 0.0], "RPBE": [8.9, 8.9, -18.6, 0.0, 0.0, 0.0]}, "migration_volume_Å3": {"PBEsol": 0.2, "r²SCAN": 0.2, "RPBE": 0.3}, "slopes_of_the_barrier": {"meV_per_%_of_biaxial_strain": {"(0 0 1)": {"PBEsol": -309, "r²SCAN": -303, "RPBE": -274}}, "meV_per_%_of_strain_under_uniaxial_stress": {"[1 0 0]": {"PBEsol": -114, "r²SCAN": -112, "RPBE": -102}}}, "classical_rates_with_an_assumed_prefactor_of_1e13_per_s": {"at_400_°C": {"log10_of_hops_per_s": {"PBEsol": 5.1, "r²SCAN": 4.5, "RPBE": 5.6}, "factor_at_1_GPa_of_pressure": {"PBEsol": 0.98, "r²SCAN": 0.98, "RPBE": 0.97}, "range_of_the_methods_in_decades": 1.0}}}, "agreement_of_the_methods": "Each of the defect's volumes and slopes has 3 methods. Of the 4 that aren't close to zero, they agree on every sign, and their range is a median 9% of the largest size.", "series_in_PBEsol": {"hydrostatic_pressure": {"volume_change_%": [-1.5, 0.0, 1.5], "pressure_GPa": [5.41, 0.0, -5.01], "lowest_form": {"mean_distance_from_O_to_its_4_nearest_Ru_Å": [1.876, 1.885, 1.894]}, "saddle": {"mean_distance_from_O_to_its_3_nearest_Ru_Å": [1.819, 1.827, 1.835]}, "barrier_eV": [1.067, 1.061, 1.055]}, "biaxial_strain_on_(0 0 1)": {"strain_%": [-2.0, -1.0, 0.0, 1.0, 2.0], "stress_GPa": [-16.56, -7.79, 0.0, 6.87, 12.89], "volume_change_per_unit_strain": 1.47, "lowest_form": {"mean_distance_from_O_to_its_4_nearest_Ru_Å": [1.871, 1.877, 1.885, 1.893, 1.902]}, "saddle": {"mean_distance_from_O_to_its_3_nearest_Ru_Å": [1.798, 1.812, 1.827, 1.842, 1.858]}, "barrier_eV": [1.751, 1.389, 1.061, 0.774, 0.528]}, "uniaxial_stress_along_[1 0 0]": {"strain_%": [-1.0, 0.0, 1.0], "stress_GPa": [-5.65, 0.0, 5.15], "volume_change_per_unit_strain": 0.54, "lowest_form": {"mean_distance_from_O_to_its_4_nearest_Ru_Å": [1.882, 1.885, 1.888]}, "saddle": {"mean_distance_from_O_to_its_3_nearest_Ru_Å": [1.822, 1.827, 1.833]}, "barrier_eV": [1.175, 1.061, 0.948]}}, "run_times": ["PBEsol relaxation and search for lower states of the perfect supercell, in the DFT code (96 atoms): 76 s on 32 vCPUs (AMD EPYC).", "PBEsol relaxation and search for lower states, in the DFT code (97 atoms): 265 s on 32 vCPUs (AMD EPYC).", "PBEsol relaxations and searches for lower states under strain of the perfect supercell, in the DFT code, 3 runs (96 atoms): 139 to 307 s each on 32 vCPUs (AMD EPYC).", "PBEsol relaxations and searches for lower states under strain, in the DFT code, 3 runs (97 atoms): 640 to 1,111 s each on 32 vCPUs (AMD EPYC).", "PBEsol saddle search, in the DFT code (97 atoms): 292 s on 32 vCPUs (AMD EPYC).", "PBEsol saddle search and search for lower states, in the DFT code (97 atoms): 174 s on 32 vCPUs (AMD EPYC).", "PBEsol saddle searches and searches for lower states under strain, in the DFT code, 3 runs (97 atoms): 376 to 988 s each on 32 vCPUs (AMD EPYC).", "r²SCAN relaxation and search for lower states of the perfect supercell, in the DFT code (96 atoms): 124 s on 32 vCPUs (AMD EPYC).", "r²SCAN relaxation and search for lower states, in the DFT code (97 atoms): 547 s on 32 vCPUs (AMD EPYC).", "r²SCAN saddle search and search for lower states, in the DFT code (97 atoms): 350 s on 32 vCPUs (AMD EPYC).", "RPBE relaxation and search for lower states of the perfect supercell, in the DFT code (96 atoms): 71 s on 32 vCPUs (AMD EPYC).", "RPBE relaxation and search for lower states, in the DFT code (97 atoms): 318 s on 32 vCPUs (AMD EPYC).", "RPBE saddle search and search for lower states, in the DFT code (97 atoms): 178 s on 32 vCPUs (AMD EPYC)."]}